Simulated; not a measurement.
{"formula": "SrLuCuSe2S", "space_group": "Cmcm", "property": "Bader charges", "method": {"name": "r²SCAN, with Bader's analysis of the density", "program": "our DFT code", "known_error": "In our tests on over 100 crystals, our DFT code's and VASP's mean charges of an element differed by 0.01 e in the median, and by about 0.3 e at most, in perchlorates, where our DFT code's match a calculation with all the electrons."}, "notes": ["A Bader charge is not an oxidation state: in a salt it's usually smaller, and in an alloy it also counts how the atoms share the space.", "Our own script averages the atoms' charges, and gives any maximum of the density on a bond between two like atoms of a non-metal or metalloid to those atoms.", "The remaining notes are on the crystal's structure and ground state.", "r²SCAN puts Cu's and Ag's filled d levels too high, so such a compound's gap is typically 0.6 to 1.1 eV too narrow, and can close."], "values": {"mean_charges_e": {"Sr": 1.54, "Lu": 1.92, "Cu": 0.35, "Se": -1.26, "S": -1.3}, "mean_basin_volumes_Å3": {"Sr": 18.9, "Lu": 13.9, "Cu": 13.6, "Se": 31.7, "S": 25.7}}, "structure": {"cell": {"a": 3.998, "b": 13.377, "c": 10.133}, "sites": [["Sr", "4c", 0, 0.2612, 0.25], ["Lu", "4a", 0, 0, 0], ["Cu", "4c", 0, 0.5254, 0.25], ["Se", "8f", 0, 0.3604, 0.5616], ["S", "4c", 0, 0.9303, 0.25]], "relaxed_in": "r²SCAN", "starting_structure": "a calculated one from the Open Quantum Materials Database"}, "ground_state": {"method": "r²SCAN", "program": "our DFT code", "energy_above_hull_meV_per_atom": 0, "magnetic_order": "none"}, "run_times": {"this_property": ["Our DFT code, r²SCAN single point with Bader charges (12 atoms, 180 k-points): 66 s on 4 vCPUs (Intel Xeon)."]}}